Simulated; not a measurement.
{"formula": "Cd2ScNbO6", "space_group": "P2_1/c", "property": "electric field gradients and quadrupole couplings", "method": {"name": "r²SCAN", "program": "dft", "known_error": "In our tests on 74 crystals, 83 quadrupole couplings of various elements lay typically 10% from the measured ones, and within 25% four times in five, though small ones can be far off."}, "notes": ["The gradients are for atoms at rest. Vzz is the tensor's principal value of largest size. A coupling is the size of eQVzz/h, for the isotope's tabulated quadrupole moment Q (Stone, IAEA, INDC(NDS)-0833, 2021). A site's number counts its element's sites in the structure's order.", "The remaining notes are on the crystal's structure and ground state.", "In a wide-gap oxide of Ti, V, Nb, Ta, Mo or W, the gap in r²SCAN is typically 0 to 15% below the measured edge of absorption, by our tests."], "caution": "Some of these results are doubtful; see the notes after them.", "structure": {"cell": {"a": 5.434, "b": 5.593, "c": 9.554, "beta": 124.52}, "sites": [["Cd", "4e", 0.2605, 0.0459, 0.7501], ["Sc", "2a", 0, 0, 0], ["Nb", "2d", 0.5, 0, 0.5], ["O", "4e", 0.1515, 0.044, 0.2572], ["O", "4e", 0.2541, 0.6893, 0.0536], ["O", "4e", 0.3746, 0.2031, 0.0588]], "relaxed_in": "r²SCAN", "starting_structure": "a calculated one from the Alexandria database"}, "values": {"sites": {"Cd": {"Vzz_1e21_V_per_m2": -6.3, "asymmetry": 0.09}, "Sc": {"Vzz_1e21_V_per_m2": 1.26, "asymmetry": 0.43, "isotope": "45Sc", "quadrupole_coupling_size_MHz": 6.71, "highest_NQR_line_MHz": 1.41}, "Nb": {"Vzz_1e21_V_per_m2": 3.2, "asymmetry": 0.4, "Vzz_axis": "at 76° to its shortest bond (to O)", "isotope": "93Nb", "quadrupole_coupling_size_MHz": 24.7, "highest_NQR_line_MHz": 4.07}, "O1": {"Vzz_1e21_V_per_m2": 2.45, "asymmetry": 0.31, "isotope": "17O", "quadrupole_coupling_size_MHz": 1.52, "highest_NQR_line_MHz": 0.446}, "O2": {"Vzz_1e21_V_per_m2": -1.46, "asymmetry": 0.93, "isotope": "17O", "quadrupole_coupling_size_MHz": 0.906, "highest_NQR_line_MHz": 0.242}, "O3": {"Vzz_1e21_V_per_m2": 1.68, "asymmetry": 0.62, "isotope": "17O", "quadrupole_coupling_size_MHz": 1.04, "highest_NQR_line_MHz": 0.293}}}, "ground_state": {"method": "r²SCAN", "program": "dft", "energy_above_hull_meV_per_atom": 5, "magnetic_order": "none"}, "notes_on_the_results": {"notes": ["By Löwdin's projections, Nb's d orbitals hold 3.07 electrons, and dxy + dx²−y² − (dxz + dyz)/2 − dz² is +0.03, with z along the axis of Vzz. These counts move charge from anions to cations, so they compare only between sites with like neighbours, and to about 0.03 electron. A positive imbalance makes Vzz more positive, but uneven p orbitals, which aren't counted, often outweigh it.", "Where the asymmetry is near 1, Vzz's sign and axis say little."]}, "run_times": {"this_property": ["r²SCAN single point with electric field gradients (20 atoms, 160 k-points): 18 s on 16 vCPUs (Intel Xeon).", "r²SCAN single point (20 atoms, 160 k-points): 16 s on 16 vCPUs (Intel Xeon).", "Together these used 9.1 vCPU-minutes."]}}